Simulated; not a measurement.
{"formula": "CdTe", "space_group": "P6_422", "property": "point defect", "of": {"defect": "interstitial H"}, "method": {"name": "HSE06 supercell at one k-point, with the atoms held where r²SCAN+rVV10 left them after a search in PBEsol, and corrected for its size", "program": "VASP 6.6.1, with our DFT code for the band gap and the permittivities, and pydefect 0.10.1 for the correction", "known_error": "Hydrogen's levels were 0.09 eV from measured ones on average in eight semiconductors."}, "notes": ["Charges from +1 to −1 were calculated, in a supercell of 54 atoms whose images lie 13.0 Å apart. There, at one mean-value k-point, away from Γ, VASP relaxed eleven defect structures with PBEsol, and then, with r²SCAN+rVV10, the best at each charge that the defect held. A relaxation stops, often at its first step in the second functional, once it is predicted to gain under 4 meV more in the first or 8 meV in the second, and that gain is counted. One that runs out of steps may have up to 50 meV left. The size correction (after Kumagai and Oba) uses a static permittivity of 17.2 to 17.9 by axis.", "Only the nearest neighbours are listed, so longer bonds may be left out.", "A shallow level's depth isn't the hybrid's own, since the model takes its mass and permittivity from the study in r²SCAN.", "The remaining notes are on the crystal's structure and ground state.", "A real form can lie above another if it is made at high pressure or temperature. DFT can also misrank two forms, as r²SCAN puts rutile above anatase, and hcp Co above bcc.", "Without spin–orbit coupling, a narrow gap in r²SCAN+rVV10 of a compound of Sb, Te, Hg or Tl can be too wide as well as too narrow."], "structure": {"cell": {"a": 4.526, "c": 10.426}, "sites": [["Cd", "3c", 0.5, 0, 0], ["Te", "3d", 0.5, 0, 0.5]], "relaxed_in": "r²SCAN+rVV10", "starting_structure": "a calculated one from the Materials Project"}, "values": {"host_band_gap_eV": 0.92, "stable_charges": [1, 0], "transition_levels": [{"charges": "+1/0", "above_valence_band_eV": 0.92, "below_conduction_band_eV": 0.0, "kind": "shallow donor"}]}, "ground_state": {"method": "r²SCAN+rVV10", "program": "our DFT code", "energy_above_hull_meV_per_atom": 72, "magnetic_order": "none"}, "notes_on_the_results": {"notes": ["VASP then ran HSE06 on three of the defect's structures and on the perfect cell, with the atoms held. Those are the states that were stable in r²SCAN or might become so, and the hybrid hasn't tested any other charge. The valence-band top is the perfect cell's highest level, moved by r²SCAN's step from its k-point to the true top, and the gap of 0.9 eV is HSE06's by our DFT code. These values leave out spin–orbit coupling, which narrows the ground state's gap by 0.09 eV.", "As the Fermi level rises through the gap, the defect's charge goes from +1 to 0. (+1/0) is shallow: no deeper state of its electron was found, and a hydrogen-like model with a calculated band mass of 0.089 free-electron masses binds it by under 0.01 eV. No negative state was found to be stable in the gap (though the crossing (+1/−1) lies only 0.21 eV inside the conduction band).", "Counting from the valence-band top, the study from r²SCAN+rVV10's energies, in the same gap, has (+1/0) shallow, under 0.01 eV from the conduction-band bottom by a hydrogen-like model.", "At a charge of +1, it has 1 Te at 1.68 Å, and one Cd atom has moved 1.2 Å away from it.", "The remaining notes are on the crystal's structure and ground state.", "The crystal's relaxation began in space group P3_121 with 6 atoms in the primitive cell, and ended within 0.03 Å of the higher symmetry of space group P6_422.", "The crystal lies 72 meV per atom above another structure of this formula, a measured one (COD 9008840) in space group F-43m."]}, "run_times": {"this_property": ["Our DFT code, r²SCAN single point, 2 runs (6 atoms): 9 s (75 k-points) and 12 s (243 k-points) on 4 vCPUs (AMD EPYC).", "Our DFT code, r²SCAN single point with band energies, 2 runs (6 atoms, 144 k-points): 11 s (bands at 6 k-points) and 19 s (bands at 70 k-points) on 4 vCPUs (AMD EPYC).", "Our DFT code, HSE06 single point with band energies (6 atoms, 72 k-points, bands at 1 k-point): 45 s on 16 vCPUs (AMD EPYC).", "Our DFT code, r²SCAN single point with band energies (6 atoms, 144 k-points, bands at 4 k-points): 11 s on 4 vCPUs (AMD EPYC).", "Our DFT code, r²SCAN DFPT Γ-point phonons, permittivity and Born charges with their ground state (6 atoms, 144 k-points, further k-points of its own for the field's response): 56 s on 16 vCPUs (AMD EPYC).", "pydefect, finite-size charge corrections, 13 runs: 2 to 3 s each on 4 vCPUs (AMD EPYC), summing to 33 s.", "Its runs, timed or not, include those on the perfect crystal, and the semilocal search for the defect's structures."]}}